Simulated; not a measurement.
{"formula": "BaRu2As2", "space_group": "I4/mmm", "property": "surface energy and work function", "of": {"face": "(1 0 1)", "termination": "As, with Ru at 0.39 Å beneath it as cut"}, "method": {"name": "r²SCAN on a slab", "program": "dft", "known_error": "In our r²SCAN tests, work functions were 0.2 eV too low on average and up to 0.7 (37 faces of 16 crystals), and five elements' mean surface energies within 21% of measurement; compounds' are untested."}, "notes": ["Those differ slightly, which adds to the error of any difference between the runs, and can by itself fail a check.", "The surface stress is rough: in our test on one face of a metal, it went from 0.8 to 1.9 N/m with the mesh and the thickness.", "The cut breaks 14.7 Ba–As (3.49 Å), 7.3 Ru–As (2.42 Å) and 7.3 Ru–Ru (2.94 Å) bonds per nm², for the two new faces together.", "The slab is bare and stoichiometric. A learned potential (PET-OMat) chose its cut and starting positions, from which r²SCAN relaxed it. A reconstruction may have been missed, and no other thickness was tried."], "values": {"surface_energy_J_per_m2": 1.32, "work_function_eV": 4.18, "tensile_surface_stress_averaged_over_directions_N_per_m": 1.0, "outer_atoms_move_out_from_slab_middle_A": {"As": -0.01}}, "structure": {"cell": {"a": 4.163, "c": 12.396}, "sites": [["Ba", "2a", 0, 0, 0], ["Ru", "4d", 0, 0.5, 0.25], ["As", "4e", 0, 0, 0.349]], "relaxed_in": "r²SCAN", "starting_structure": "a calculated one from the Materials Project", "slab": {"atoms": 20, "thickness_A": 15.8, "surface_cell": {"a": 4.16, "b": 6.86, "gamma": 107.7}}}, "ground_state": {"method": "r²SCAN", "program": "dft", "energy_above_hull_meV_per_atom": 0, "magnetic_order": "none"}, "notes_on_the_results": {"notes": ["Another cut of this face gives 1.39 J/m²."]}, "run_times": {"this_property": ["The learned potential PET-OMat, first guess at the structure, which DFT may not use (5 atoms): 9 s on 4 vCPUs (AMD EPYC).", "The learned potential PET-OMat, screening and relaxations of candidate slabs, 3 runs (at most 112 atoms): from 26 s (1 face) to 70 s (12 faces) on 16 vCPUs, summing to 2.0 min.", "r²SCAN relaxation in a fixed cell, 4 runs (cell with vacuum): from 38 s (20 atoms, 81 k-points, 5 steps) to 77 s (40 atoms, 30 k-points, 5 steps) on 16 vCPUs (AMD EPYC), summing to 3.3 min.", "r²SCAN single point (30 atoms, 100 k-points, cell with vacuum): 87 s on 16 vCPUs (AMD EPYC).", "r²SCAN single point, 5 runs: from 32 s (10 atoms, 1,100 k-points) to 79 s (40 atoms, 56 k-points, cell with vacuum) on 16 vCPUs (AMD EPYC), summing to 4.2 min.", "r²SCAN single point, 2 runs (5 atoms): 76 s (1,768 k-points) and 86 s (1,794 k-points) on 4 vCPUs (AMD EPYC).", "Together these used 3.1 vCPU-hours.", "These runs were for 4 cuts of its faces together."]}}